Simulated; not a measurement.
{"formula": "Y3Ni4Si4", "space_group": "Immm", "property": "relaxed structure and formation energy", "method": {"name": "r²SCAN", "program": "dft", "known_error": "On alloys and other crystals with few anions or none in our tests, it missed measured formation enthalpies by 0.05 eV per atom and volumes by 1.5% on average. Its competing phases and elements may have used any of our builds. Put on one zero, their energies agreed within 0.13 meV per atom in nine of ten, but about one magnetic run in fifty ended in another state."}, "notes": ["A learned potential took the relaxation's first steps, and DFT finished it. No distortion of lower symmetry was looked for, except any that an order of spins or orbitals brings, so the crystal may be unstable against one.", "The hull is built from a list of measured and predicted phases of these elements, in the same method. Most of those were relaxed by a learned potential and then loosely by DFT, which in a few left the potential's cell as it was.", "In our tests the cohesive energies of 22 transition metals missed by 0.4 eV per atom on average, and a compound carries its elements' errors in proportion.", "The states at the Fermi level are averaged over about 0.1 eV.", "A label such as Y1 counts that element's sites, in the structure's order.", "The formation energy is relative to hcp Y (ferromagnetic in r²SCAN, unlike the real metal; the moments lower that metal by about 40 meV per Y atom), ferromagnetic fcc Ni and diamond Si."], "structure": {"cell": {"a": 4.02, "b": 6.557, "c": 13.261}, "sites": [["Y", "2a", 0, 0, 0], ["Y", "4j", 0.5, 0, 0.3709], ["Ni", "8l", 0, 0.3045, 0.3219], ["Si", "4h", 0, 0.1872, 0.5], ["Si", "4i", 0, 0, 0.2182]], "relaxed_in": "r²SCAN", "before_relaxation": {"source": "a calculated one from the Alexandria database", "space_group": "Immm", "cell": {"a": 4.038, "b": 6.6, "c": 13.308}, "sites": [["Y", "2a", 0, 0, 0], ["Y", "4j", 0.5, 0, 0.3715], ["Ni", "8l", 0, 0.3046, 0.3231], ["Si", "4h", 0, 0.1879, 0.5], ["Si", "4i", 0, 0, 0.2182]]}}, "values": {"formation_energy_eV_per_atom": -0.785, "energy_above_hull_meV_per_atom": 69, "cohesive_energy_eV_per_atom": 5.3, "band_gap_eV": 0.0, "states_at_fermi_level_per_eV_per_atom": 0.54, "unenhanced_sommerfeld_coefficient_mJ_per_K2_per_mol_of_atoms": 1.28, "density_g_per_cm3": 5.83, "volume_Å3_per_atom": 15.89, "magnetic_order": "none", "dimensions_of_bonding": 3, "is_polar": false, "nearest_neighbours_Å": {"Ni–Si": 2.42, "Si–Si": 2.46, "Y–Si": 2.85}, "neighbours": {"Y1": "6 Si (4 at 2.87 and 2 at 2.89 Å), 8 Ni at 3.36 Å and 4 Y at 3.70 Å", "Y2": "6 Si (2 at 2.85 and 4 at 2.91 Å), 6 Ni (2 at 2.86 and 4 at 2.91 Å) and 3 Y (1 at 3.42 and 2 at 3.70 Å) [2 more Si at 3.49 Å]", "Ni": "4 Si (1 at 2.42, 2 at 2.44 and 1 at 2.48 Å), 3 Ni (1 at 2.56 and 2 at 2.86 Å) and 3 Y (1 at 2.86 and 2 at 2.91 Å)", "Si1": "1 Si at 2.46 Å, 2 Ni at 2.48 Å and 6 Y (2 at 2.87 and 4 at 2.91 Å)", "Si2": "6 Ni (2 at 2.42 and 4 at 2.44 Å) and 3 Y (2 at 2.85 and 1 at 2.89 Å)"}, "lowest_mixture_of_other_formulas": [{"formula": "YNiSi", "space_group": "I4_1md", "share_of_atoms": 0.545, "formation_energy_eV_per_atom": -0.839, "structure_is_by_analogy": true}, {"formula": "YNi2Si2", "space_group": "I4/mmm", "share_of_atoms": 0.455, "formation_energy_eV_per_atom": -0.873, "structure_is_from": "the Materials Project"}], "energy_above_that_mixture_meV_per_atom": 69}, "notes_on_the_results": {"notes": ["Another structure of this formula, one built by analogy with a form of Ce₃Ni₄Si₄, in space group Immm too but with its atoms arranged differently, lies 69 meV per atom below the crystal. That structure has a formation energy of −0.854 eV per atom and 16.5 Å³ per atom, and is listed with 11 atoms in its primitive cell. On its own mesh of k-points, that structure's gap is zero in r²SCAN.", "No lower state came from starting with parallel or opposed spins."]}, "run_times": {"relaxation_and_ground_state": ["The learned potential PET-OMat, first guess at the structure, which DFT may not use (11 atoms): 10 s on 4 vCPUs (Intel Xeon).", "r²SCAN single point, 8 runs (11 atoms): from 13 s (192 k-points, light settings) to 58 s (192 k-points, spin-polarised, light settings) on 4 vCPUs (Intel Xeon), summing to 4.5 min.", "r²SCAN single point, 3 runs (spin-polarised, light settings): from 14 s to 27 s (both of those: 22 atoms, 96 k-points) on 16 vCPUs, summing to 60 s.", "r²SCAN relaxation (11 atoms, 243 k-points, 6 steps): 11 s on 16 vCPUs (AMD EPYC).", "r²SCAN single point with band energies (11 atoms, 240 k-points, bands at 210 k-points): 9 s on 16 vCPUs (AMD EPYC).", "Together these used 40 vCPU-minutes."]}}